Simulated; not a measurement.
{"formula": "PrRu2P2", "space_group": "I4/mmm", "property": "surface energy and work function", "of": {"face": "(0 0 1)", "terminations": ["P, with 2 Ru at 1.15 Å beneath it as cut", "Pr, with P at 1.51 Å beneath it as cut"]}, "method": {"name": "r²SCAN on a slab", "program": "our DFT code", "known_error": "In our r²SCAN tests, work functions were 0.2 eV too low on average and up to 0.7 (37 faces of 16 crystals), and five elements' mean surface energies within 21% of measurement; compounds' are untested."}, "notes": ["The surface stress is rough: in our test on one face of a metal, it went from 0.8 to 1.9 N/m with the mesh and the thickness.", "The cut breaks 24.7 Pr–P (3.22 Å) and 24.7 Pr–Ru (3.34 Å) bonds per nm², for the two new faces together.", "The slab's two sides differ, so its energy and stress are their means, and any pair of numbers is in the order of the terminations.", "The slab is bare and stoichiometric. A learned potential (PET-OMat) chose its cut and starting positions, from which r²SCAN relaxed it, with its middle held. A reconstruction may have been missed, and no other thickness was tried.", "The remaining notes are on the crystal's structure and ground state.", "Pr is calculated as trivalent, with its 4f electrons held in the core, so their moment and levels are left out. Its PAW file is pslibrary's, regenerated with an added f projector that was set by agreement with VASP."], "values": {"mean_surface_energy_J_per_m2": 1.1, "work_function_eV": [5.01, 2.84], "mean_tensile_surface_stress_averaged_over_directions_N_per_m": 0.1, "outer_atoms_move_out_from_slab_middle_A": [{"P": -0.07}, {"Pr": -0.36}]}, "structure": {"cell": {"a": 4.025, "c": 10.658}, "sites": [["Pr", "2a", 0, 0, 0], ["Ru", "4d", 0, 0.5, 0.25], ["P", "4e", 0, 0, 0.3582]], "relaxed_in": "r²SCAN", "starting_structure": "a calculated one from the Materials Project", "slab": {"atoms": 15, "thickness_A": 16.0, "surface_cell": {"a": 4.03, "b": 4.03, "gamma": 90.0}}}, "ground_state": {"method": "r²SCAN", "program": "our DFT code", "energy_above_hull_meV_per_atom": 0, "magnetic_order_without_4f_moments": "none"}, "notes_on_the_results": {"notes": ["Another cut of this face gives 1.09 J/m²."]}, "run_times": {"this_property": ["The learned potential PET-OMat, first guess at the structure, which DFT may not use (5 atoms): 10 s on 4 vCPUs (Intel Xeon).", "The learned potential PET-OMat, screening and relaxations of candidate slabs, 3 runs (at most 112 atoms): from 32 s (1 face) to 90 s (12 faces) on 16 vCPUs, summing to 2.6 min.", "Our DFT code, r²SCAN relaxation in a fixed cell, 4 runs (cell with vacuum): from 57 s (15 atoms, 81 k-points, 5 steps) to 1.7 min (30 atoms, 45 k-points, 10 steps) on 16 vCPUs (Intel Xeon), summing to 4.9 min.", "Our DFT code, r²SCAN single point, 4 runs: from 42 s (5 atoms, 2,548 k-points) to 69 s (5 atoms, 2,450 k-points) on 4 vCPUs (Intel Xeon), summing to 3.9 min.", "Our DFT code, r²SCAN single point, 4 runs: from 30 s (20 atoms, 196 k-points, cell with vacuum) to 1.7 min (30 atoms, 98 k-points, cell with vacuum) on 16 vCPUs, summing to 4.7 min.", "Together these used 3.5 vCPU-hours.", "These runs were for 4 cuts of its faces together."]}}